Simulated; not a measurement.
{"formula": "K2UTiTe4", "space_group": "P2/m", "property": "relaxed structure and formation energy", "method": {"name": "r²SCAN+rVV10", "program": "dft", "known_error": "On compounds of Pa to Cm in our tests, with or without rVV10, it missed over 50 measured formation enthalpies by 0.07 to 0.08 eV per atom and 147 volumes by 2.2% on average. Its competing phases and elements may have used any of our builds. Put on one zero, their energies agreed within 0.13 meV per atom in nine of ten, but about one magnetic run in fifty ended in another state."}, "notes": ["A learned potential took the relaxation's first steps, and DFT finished it. No distortion of lower symmetry was looked for, except any that an order of spins or orbitals brings, so the crystal may be unstable against one.", "The values with spin–orbit coupling rest on a further run, with no atom moved and the spins started along c. All the others leave it out. With Pa to Cm we haven't tested the coupling's effect on the formation energy against measurement, and it can differ much between functionals and between programs.", "The hull is built from a list of measured and predicted phases of these elements, in the same method. Most of those were relaxed by a learned potential and then loosely by DFT, which in a few left the potential's cell as it was.", "In our tests the cohesive energies of 22 transition metals missed by 0.4 eV per atom on average, and a compound carries its elements' errors in proportion.", "In our tests the cohesive energies of Th to Cm missed by up to 1 eV per atom.", "A label such as K1 counts that element's sites, in the structure's order.", "The formation energy is relative to bcc K, α-U, ω-Ti (lower in r²SCAN+rVV10 than its usual form) and trigonal Te.", "Our list of phases has no other structure of this formula, so none was compared.", "A partly filled 5f shell has several states in r²SCAN, and a calculation can end in one that is up to 0.1 eV per atom above the lowest, with another gap and another ranking of the magnetic orders.", "The moments on uranium are the spins alone, without the orbital moment, which opposes the spin and is usually as large or larger. The real moments on uranium, and their order, may be quite different, or they may vanish.", "Uranium has no stable isotope, so this crystal is radioactive.", "r²SCAN+rVV10 can choose the wrong magnetic order, or give one to a crystal that really has none."], "caution": "Some of these results are doubtful; see the notes after them.", "values": {"formation_energy_eV_per_atom": -1.133, "energy_above_hull_meV_per_atom": 14, "cohesive_energy_eV_per_atom": 3.98, "band_gap_eV": 0.12, "gap_is_direct": false, "least_direct_gap_eV": 0.19, "density_g_per_cm3": 5.45, "volume_Å3_per_atom": 33.3, "magnetic_order": "ferromagnetic", "kind_of_order_is_decided_in_this_method": false, "net_moment_μB_per_formula_unit": 4.0, "formation_energy_with_spin_orbit_eV_per_atom": -1.123, "band_gap_with_spin_orbit_eV": 0.0, "dimensions_of_bonding": 3, "is_polar": false, "nearest_neighbours_Å": {"Ti–Te": 2.94, "U–Te": 3.07, "K–Te": 3.39}, "neighbours": {"K1": "6 Te (2 at 3.50 and 4 at 3.55 Å) [KTe₆ octahedron, angles 76 to 104°]", "K2": "6 Te (4 at 3.39 and 2 at 3.43 Å) [KTe₆ octahedron, angles 75 to 105°]", "U": "6 Te (2 at 3.07 and 4 at 3.10 Å) [UTe₆ octahedron, angles 86 to 94°]", "Ti": "6 Te (4 at 2.94 and 2 at 2.95 Å) [TiTe₆ octahedron, angles 83 to 97°]", "Te1": "1 Ti at 2.95 Å, 2 U at 3.10 Å and 3 K (2 at 3.39 and 1 at 3.50 Å)", "Te2": "2 Ti at 2.94 Å, 1 U at 3.07 Å and 3 K (1 at 3.43 and 2 at 3.55 Å)"}, "lowest_mixture_of_other_formulas": [{"formula": "KUTe2", "space_group": "R-3m", "share_of_atoms": 0.5, "formation_energy_eV_per_atom": -1.249, "structure_is_from": "Alexandria"}, {"formula": "K4TiTe4", "space_group": "P4_2/nmc", "share_of_atoms": 0.256, "formation_energy_eV_per_atom": -1.169, "structure_is_by_analogy": true}, {"formula": "KTi12Te16", "space_group": "P-1", "share_of_atoms": 0.165, "formation_energy_eV_per_atom": -0.905, "structure_is_by_analogy": true}, {"formula": "KTi5Te8", "space_group": "C2/m", "share_of_atoms": 0.08, "formation_energy_eV_per_atom": -0.934, "structure_is_by_analogy": true}], "energy_above_that_mixture_meV_per_atom": 14}, "structure": {"cell": {"a": 7.454, "b": 4.398, "c": 8.52, "beta": 107.52}, "sites": [["K", "1a", 0, 0, 0], ["K", "1e", 0.5, 0.5, 0], ["U", "1f", 0, 0.5, 0.5], ["Ti", "1g", 0.5, 0, 0.5], ["Te", "2m", 0.2519, 0, 0.7127], ["Te", "2n", 0.2828, 0.5, 0.302]], "relaxed_in": "r²SCAN+rVV10", "before_relaxation": {"source": "a calculated one from the Alexandria database", "space_group": "P2/m", "cell": {"a": 7.419, "b": 4.35, "c": 8.682, "beta": 106.9}, "sites": [["K", "1a", 0, 0, 0], ["K", "1e", 0.5, 0.5, 0], ["U", "1f", 0, 0.5, 0.5], ["Ti", "1g", 0.5, 0, 0.5], ["Te", "2m", 0.2529, 0, 0.7074], ["Te", "2n", 0.2834, 0.5, 0.3032]]}}, "notes_on_the_results": {"notes": ["Through its 6 Te, U shares edges with 2 U and 4 Ti. Through its 6 Te, Ti shares edges with 4 U and 2 Ti. That count leaves out K.", "The magnetic order is undecided, since an order that lay near or below parallel spins in rougher runs has no final run on this structure.", "The band gap is indirect, from the zone-boundary point k = (0.5, 0, −0.5) to the zone-boundary point k = (0.5, 0.5, 0). Both edges of the gap belong to the majority spin. The least direct gap within one spin lies at a point near k = (0.4, 0, −0.4). Here k is in the reciprocal axes of the conventional cell.", "With spin–orbit coupling it has no gap, as the valence and conduction bands, of both spins together, overlap by at least 0.30 eV.", "Calculated moments can open a gap as narrow as this crystal's in one that is really a metal, as r²SCAN's do in TaSe₂, though a real gap may also be wider."]}, "run_times": {"relaxation_and_ground_state": ["The learned potential PET-OMat, first guess at the structure, which DFT may not use (8 atoms): 7 s on 4 vCPUs (AMD EPYC).", "r²SCAN+rVV10 single point (8 atoms, 36 k-points, spin-polarised): 2.1 min on 4 vCPUs (Intel Xeon).", "r²SCAN+rVV10 single point, 15 runs (spin-polarised): from 51 s (8 atoms, 200 k-points, light settings) to 18 min (16 atoms, 100 k-points, light settings) on 16 vCPUs (Intel Xeon), summing to 48 min.", "r²SCAN+rVV10 relaxation (8 atoms, 144 k-points, spin-polarised, 7 steps): 4.2 min on 16 vCPUs (Intel Xeon).", "r²SCAN+rVV10 relaxation, 2 runs (32 atoms, 24 k-points, spin-polarised): 89 min (7 steps) and 98 min (6 steps) on 32 vCPUs (Intel Xeon).", "r²SCAN+rVV10 single point (8 atoms, 168 k-points, light settings): 31 s on 4 vCPUs (Intel Xeon).", "r²SCAN+rVV10 single point, 10 runs (spin-polarised): from 33 s (8 atoms, 140 k-points) to 12 min (32 atoms, 100 k-points) on 16 vCPUs (Intel Xeon), summing to 34 min.", "r²SCAN+rVV10 relaxation, with its SCF unconverged, 2 runs (32 atoms, 24 k-points, spin-polarised): 15 to 19 min each on 16 vCPUs (Intel Xeon).", "r²SCAN+rVV10 single point with band energies, 4 runs (8 atoms, spin-polarised): from 29 s (140 k-points, bands at 15 k-points) to 82 s (140 k-points, bands at 260 k-points) on 16 vCPUs (Intel Xeon), summing to 3.1 min.", "r²SCAN+rVV10+SOC single point with band energies (8 atoms, 48 k-points, bands at 18 k-points): 51 s on 16 vCPUs (Intel Xeon).", "Together these used 133 vCPU-hours."]}}